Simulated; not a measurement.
{"formula": "Li2ScIO6", "space_group": "R3", "property": "point defect", "of": {"defect": "Mg on Sc's site"}, "method": {"name": "HSE06 supercell at one k-point, with the atoms held where r²SCAN left them after a search in PBEsol, and corrected for its size", "program": "VASP 6.6.1, with our DFT code for the band gap and the permittivities, and pydefect 0.10.1 for the correction", "known_error": "Only two deep acceptors' levels were checked, which were 0.06 and 0.13 eV deeper than measured; it binds localised holes less deeply than our study in r²SCAN, by up to 2 eV in the widest gaps."}, "notes": ["Charges from +3 to −1 were calculated, in a supercell of 80 atoms whose images lie 10.2 Å apart. There, at one mean-value k-point, away from Γ, VASP relaxed 14 defect structures with PBEsol, and then, with r²SCAN, the best at each charge that the defect held. A relaxation stops, often at its first step in the second functional, once it is predicted to gain under 4 meV more in the first or 8 meV in the second, and that gain is counted. One that runs out of steps may have up to 50 meV left. The size correction (after Kumagai and Oba) uses a static permittivity of 13.2 to 19.9 by axis.", "VASP then ran HSE06 on three of the defect's structures and on the perfect cell, with the atoms held. Those are the states that were stable in r²SCAN or might become so, and the hybrid hasn't tested any other charge. The valence-band top is the perfect cell's highest level, moved by r²SCAN's step from its k-point to the true top, and the gap of 4.7 eV is HSE06's by our DFT code. These values leave out spin–orbit coupling, which hardly changes the ground state's gap.", "This Mg has no valence electron left to give once the defect's charge is −1, so at +1 the further holes are on the host's atoms. Only the nearest neighbours are listed, so longer bonds may be left out.", "The remaining notes are on the crystal's structure and ground state.", "The gap in r²SCAN is typically 20 to 30% too narrow, by our tests."], "caution": "Some of these results are doubtful; see the notes after them.", "structure": {"cell": {"a": 5.124, "c": 13.735}, "sites": [["Li", "3a", 0, 0, 0], ["Li", "3a", 0, 0, 0.4889], ["Sc", "3a", 0, 0, 0.2123], ["I", "3a", 0, 0, 0.706], ["O", "9b", 0.0116, 0.3794, 0.4465], ["O", "9b", 0.0502, 0.6836, 0.2892]], "relaxed_in": "r²SCAN", "starting_structure": "a calculated one from the Alexandria database"}, "values": {"host_band_gap_eV": 4.67, "stable_charges": [1, 0, -1], "further_charges_may_be_stable": true, "transition_levels": [{"charges": "+1/0", "above_valence_band_eV": 0.5, "below_conduction_band_eV": 4.16}, {"charges": "0/-1", "above_valence_band_eV": 0.87, "below_conduction_band_eV": 3.79}]}, "ground_state": {"method": "r²SCAN", "program": "our DFT code", "energy_above_hull_meV_per_atom": 0, "magnetic_order": "none"}, "notes_on_the_results": {"notes": ["As the Fermi level rises through the gap, the defect's charge goes from +1 to 0, then −1. (+1/0) lies 0.50 eV above the valence-band top and 4.16 eV below the conduction-band bottom. (0/−1) lies 0.87 eV above the valence-band top and 3.79 eV below the conduction-band bottom.", "Counting from the valence-band top, the study from r²SCAN's energies, in the same gap, has (0/−1) at 1.36 eV. That study's energy at a charge of 0 isn't plain r²SCAN's, whose self-interaction tends to spread a carrier. The trapped hole's energy is taken from its orbital, as calculated in the same structure without that carrier.", "At a charge of −1, it has 6 O at 2.05 to 2.16 Å, where Sc had 6 O at 2.06 to 2.15 Å. At a charge of 0, with one unpaired electron and 76% of the atoms' spin on one O, it has 6 O at 2.04 to 2.16 Å, where Sc had 6 O at 2.06 to 2.15 Å. At a charge of +1, it has 6 O at 2.01 to 2.20 Å, where Sc had 6 O at 2.06 to 2.15 Å, and one O atom has moved 0.8 Å off its site, and two O have formed a bond of 1.56 Å.", "At a charge of 0, HSE06 leaves a force of 0.8 eV/Å, net of any in the perfect cell, on an atom, so that state might gain up to some tenths of an eV by relaxing. With self-interaction taken out, the study in r²SCAN traps a hole 1.36 eV from the valence-band top, at a charge of 0. Methods can differ by half an eV or more on such a carrier, even on one structure.", "No starting structure put a second hole into the first one's distortion, so a state with two may lie lower than any here, which would deepen its level or add one.", "In the study in r²SCAN, the last hole at a charge of +1 is bound hardly more deeply, if at all, than one that traps itself in the perfect crystal, which gains 0.80 eV with its self-interaction avoided. So it may belong or pass to the host, and that charge may not be stable. HSE06 often makes so wide a gap too narrow, by a few tenths of an eV or, in the widest, by over 2 eV, so levels may lie further from one edge or both than is given, and one just inside the true gap may be missed."]}, "run_times": {"this_property": ["Our DFT code, r²SCAN single point (10 atoms, 98 k-points): 10 s on 4 vCPUs (Intel Xeon).", "Our DFT code, HSE06 single point with band energies (10 atoms, 4×4×4 k-mesh, bands at 1 k-point): 15 s on 16 vCPUs (Intel Xeon).", "Our DFT code, r²SCAN single point with band energies (10 atoms, 6×6×6 k-mesh, bands at 4 k-points): 16 s on 4 vCPUs (Intel Xeon).", "Our DFT code, r²SCAN DFPT Γ-point phonons, permittivity and Born charges with their ground state (10 atoms, 98 k-points, further k-points of its own for the field's response): 22 s on 16 vCPUs (Intel Xeon).", "pydefect, finite-size charge corrections, 23 runs: 2 to 3 s each on 4 vCPUs (AMD EPYC), summing to 48 s.", "Its runs, timed or not, include those on the perfect crystal, and the semilocal search for the defect's structures."]}}